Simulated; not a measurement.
{"formula": "K3Br2Cl", "space_group": "P-3m1", "property": "band gap", "method": {"name": "HSE06, without phonons or spin–orbit coupling, but for the values that name the coupling", "program": "dft"}, "notes": ["The change that spin–orbit coupling makes to the gap is from HSE06 made self-consistent with it."], "structure": {"cell": {"a": 4.551, "c": 11.153}, "sites": [["K", "1a", 0, 0, 0], ["K", "2d", "1/3", "2/3", 0.3444], ["Br", "2d", "1/3", "2/3", 0.8277], ["Cl", "1b", 0, 0, 0.5]], "relaxed_in": "r²SCAN+rVV10", "starting_structure": "a calculated one from the Open Quantum Materials Database"}, "values": {"band_gap_eV": 5.78, "gap_type": "direct", "valence_top_at": "Γ", "conduction_bottom_at": "Γ", "least_direct_gap_eV": 5.78, "band_gap_with_spin_orbit_eV": 5.62, "least_direct_gap_with_spin_orbit_eV": 5.62}, "ground_state": {"method": "r²SCAN+rVV10", "program": "dft", "energy_above_hull_meV_per_atom": 2, "band_gap_eV": 5.13, "magnetic_order": "none"}, "notes_on_the_results": {"on_the_method": {"known_error": "In our tests on ten ionic halides to which it gave 4 to 6 eV, HSE06 was 1.1 to 2.6 eV narrower than the measured band gap."}}, "run_times": {"this_property": ["HSE06 single point with band energies (6 atoms, 36 k-points, bands at 3 k-points): 9 s on 16 vCPUs (AMD EPYC).", "r²SCAN+SOC single point with band energies (6 atoms, 36 k-points, with a search for the band edges over many further k-points): 5 s on 16 vCPUs (AMD EPYC).", "HSE06+SOC single point (6 atoms, 36 k-points): 22 s on 16 vCPUs (AMD EPYC).", "r²SCAN single point, 2 runs (6 atoms): 6 s (50 k-points) and 10 s (243 k-points) on 4 vCPUs (Intel Xeon).", "r²SCAN single point with band energies, 2 runs (6 atoms, 50 k-points): 9 s (bands at 3 k-points) and 10 s (bands at 51 k-points) on 4 vCPUs (Intel Xeon).", "Together these used 12 vCPU-minutes."]}}